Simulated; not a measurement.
{"formula": "CdAl2Te4", "space_group": "I-4", "property": "large polarons", "method": {"name": "r²SCAN+rVV10, by Fröhlich's model and Feynman's solution of it, from the band masses, the Born charges and the vibrations at Γ, with the response to a field in r²SCAN", "program": "dft", "known_error": "In our tests on six simple semiconductors and halides, the electrons' coupling lay within 20% of the value that follows from measurements in five (listed by Devreese, arXiv:cond-mat/0004497) and was half of it in CuCl (whose measured phonon we took from memory), and holes, edges of d or f bands and compounds of Pb, Bi or Po weren't tested."}, "notes": ["Spin–orbit coupling is left out. Where an edge is made of the levels of Te, other than s levels, it can change that carrier's mass severalfold, and the other values change with the mass.", "Masses are in electron masses, at the polar phonons' energy from each band edge, and α is the Fröhlich coupling. The model leaves out short-range forces, which can trap a carrier whatever its α.", "Here k is in the reciprocal vectors of the cell that is given.", "The remaining notes are on the crystal's structure and ground state.", "The gap in r²SCAN+rVV10 is typically 20 to 30% too narrow, by our tests.", "With spin–orbit coupling a gap in r²SCAN+rVV10 is usually too narrow, so it needn't be nearer the real one than the gap without."], "structure": {"cell": {"a": 6.193, "c": 11.782}, "sites": [["Cd", "2a", 0, 0, 0], ["Al", "2b", 0, 0, 0.5], ["Al", "2c", 0, 0.5, 0.25], ["Te", "8g", 0.2261, 0.2455, 0.6378]], "relaxed_in": "r²SCAN+rVV10", "starting_structure": "a calculated one from the Materials Project"}, "values": {"electron_frohlich_coupling": null, "electron_polaron_binding_meV": null, "electron_polaron_mass_m_e": null, "hole_frohlich_coupling": 0.662, "hole_polaron_binding_meV": 17, "hole_polaron_mass_m_e": 0.79, "mean_longitudinal_polar_phonon_meV": 26}, "ground_state": {"method": "r²SCAN+rVV10", "program": "dft", "energy_above_hull_meV_per_atom": 0, "magnetic_order": "none"}, "notes_on_the_results": {"notes": ["ε∞ is 7.16 and ε₀ is 9.60, and 1/ε∞ − 1/ε₀, as a mean over directions, is 0.0355. The longitudinal polar modes that screen most lie between 7 and 42 meV. One mean stands for them only roughly.", "Electrons, at Γ: the conductivity mass is 0.24, and α uses ⟨√m⟩² = 0.29. Summed over the polar modes, α is 0.45, and with a mean phonon of 27 meV the length √(ħ/2mω) is 22.3 Å. The polaron is bound by 12.0 meV, and its mass is 0.27. With the band's anisotropy, the coupling adds to the polaron's mass, to first order, as α = 0.54 would in a round band. By direction and band, the masses run from about 0.17 to 1.2 or more, so one mass stands for them only roughly. None of these numbers for the electrons counts as a value, since in r²SCAN+rVV10 another valley at the zone-boundary point k = (0, 0, 1), or a flat stretch of the band, lies within 0.05 eV of their edge, and the model leaves that out.", "Holes, at Γ: the conductivity mass is 0.69, and α uses ⟨√m⟩² = 0.61, over 2 bands. Summed over the polar modes, α is 0.66, and with a mean phonon of 26 meV the length √(ħ/2mω) is 15.4 Å. The polaron is bound by 17.5 meV, and its mass is 0.79. With the band's anisotropy, the coupling adds to the polaron's mass, to first order, as α = 0.77 would in a round band. By direction and band, the masses run from about 0.15 to 2.9 or more, so one mass stands for them only roughly.", "Each band within 0.12 eV of an edge is calculated out to 0.4 Å⁻¹ from it, and interpolated smoothly between the calculated directions. The conductivity mass is from the carriers' mean squared speed in those bands, by Boltzmann's weights. Their kT is set to two fifths of the phonons' energy, so that a parabolic band's current would be carried at that energy.", "For the coupling and the range of masses, a band is taken as a parabola in each direction, which understates α and the polaron's mass where it flattens further out. Where it doesn't reach the phonons' energy, the parabola is fitted where it comes nearest to that, and is rough. In the coupling, a split-off band counts by its Boltzmann factor at 300 K, or is left out if it's over 0.04 eV away and flat in some direction. A polaron's mass is the conductivity mass times the factor that Feynman's whole solution gives for the ellipsoid that best fits its band."]}, "run_times": {"this_property": ["r²SCAN+rVV10 finite-difference Γ-point phonons with their ground state (7 atoms, 75 k-points): 1.8 min on 4 vCPUs (Intel Xeon 6975P-C).", "r²SCAN DFPT permittivity and Born charges with their ground state (7 atoms, 75 k-points, 7×7×7 k-mesh for the density and further k-points of its own for the field's response): 80 s on 4 vCPUs (AMD EPYC 9R45).", "r²SCAN+rVV10 single point with band energies, 4 runs (7 atoms, 4×4×4 k-mesh): from 8 s (bands at 5 k-points) to 19 s (bands at 49 k-points) on 4 vCPUs (AMD EPYC), summing to 54 s.", "Together these used 16 vCPU-minutes."]}}